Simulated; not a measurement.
{"formula": "Fe2InBr8", "space_group": "Cm", "property": "relaxed structure and formation energy", "method": {"name": "r²SCAN+U+rVV10 (U = 2.5 eV on Fe)", "program": "dft", "known_error": "On oxides and halides with a U in our tests, it missed measured formation enthalpies by 0.03 eV per atom and volumes by 2% on average. Its competing phases and elements may have used any of our builds. Put on one zero, their energies agreed within 0.13 meV per atom in nine of ten, but about one magnetic run in fifty ended in another state."}, "notes": ["A learned potential took the relaxation's first steps, and DFT finished it. No distortion of lower symmetry was looked for, except any that an order of spins or orbitals brings, so the crystal may be unstable against one.", "The hull is built from a list of measured and predicted phases of these elements, in the same method. Most of those were relaxed by a learned potential and then loosely by DFT, which in a few left the potential's cell as it was.", "The energies of the metals with a U, and of O₂, F₂ and Cl₂, each have a shift that is fitted to measured formation enthalpies.", "A label such as Fe1 counts that element's sites, in the structure's order.", "The formation energy is relative to Fe's fitted energy, fcc In and solid Br₂.", "Our list of phases has no other structure of this formula, so none was compared.", "Its gap is called direct or indirect in the zone of the magnetic cell, which is twice as large as the crystal's primitive cell and folds its bands.", "In our tests on five chlorides and bromides, the gap in r²SCAN with a U was up to 1.5 eV too narrow.", "r²SCAN+U+rVV10 can choose the wrong magnetic order, or give one to a crystal that really has none.", "With a U, an order of the d orbitals can distort a crystal far more than it really does."], "caution": "Some of these results are doubtful; see the notes after them.", "values": {"formation_energy_eV_per_atom": -0.743, "energy_above_hull_meV_per_atom": 91, "band_gap_eV": 1.1, "gap_is_direct": false, "least_direct_gap_eV": 1.12, "density_g_per_cm3": 4.24, "volume_Å3_per_atom": 30.86, "magnetic_order": "antiferromagnetic", "kind_of_order_is_decided_in_this_method": true, "net_moment_μB_per_formula_unit": 0.0, "dimensions_of_bonding": 1, "is_polar": true, "nearest_neighbours_Å": {"Fe–Br": 2.29, "In–Br": 2.62}, "neighbours": {"Fe1": "4 Br (1 at 2.34, 1 at 2.46 and 2 at 2.52 Å) [FeBr₄ tetrahedron, angles 94 to 115°]", "Fe2": "4 Br (1 at 2.29, 1 at 2.37 and 2 at 2.41 Å) [FeBr₄ tetrahedron, angles 98 to 115°]", "In": "6 Br at 2.62 to 2.84 Å [InBr₆ octahedron, angles 83 to 94°]", "Br1, Br2, Br5 and Br6": "1 Fe at 2.37 to 2.52 Å and 1 In at 2.62 to 2.84 Å (Fe–Br–In 86 to 125°)", "Br3 and Br4": "1 Fe at 2.29 to 2.34 Å"}, "shortest_distances_of_other_pairs_Å": {"Fe–In": 3.5}, "lowest_mixture_of_other_formulas": [{"formula": "FeBr3", "space_group": "R-3", "share_of_atoms": 0.364, "formation_energy_eV_per_atom": -0.658, "structure_is_from": "the Materials Project"}, {"formula": "InBr3", "space_group": "C2/m", "share_of_atoms": 0.364, "formation_energy_eV_per_atom": -1.007, "structure_is_from": "the Materials Project"}, {"formula": "FeBr2", "space_group": "P-3m1", "share_of_atoms": 0.273, "formation_energy_eV_per_atom": -0.838, "structure_is_from": "the Materials Project"}], "energy_above_that_mixture_meV_per_atom": 91}, "structure": {"cell": {"a": 13.669, "b": 7.749, "c": 6.413, "beta": 92.07}, "sites": [["Fe", "2a", 0, 0, 0], ["Fe", "2a", 0.3552, 0, 0.2165], ["In", "2a", 0.1756, 0, 0.6158], ["Br", "2a", 0.0093, 0, 0.3834], ["Br", "2a", 0.3566, 0, 0.8468], ["Br", "2a", 0.5154, 0, 0.3324], ["Br", "2a", 0.8362, 0, 0.8817], ["Br", "4b", 0.1035, 0.2383, 0.8565], ["Br", "4b", 0.2654, 0.2352, 0.3651]], "relaxed_in": "r²SCAN+U+rVV10 (U = 2.5 eV on Fe)", "before_relaxation": {"source": "a calculated one from the Alexandria database", "space_group": "C2/m", "cell": {"a": 13.163, "b": 9.684, "c": 6.649, "beta": 95.77}, "sites": [["Fe", "4i", 0.1906, 0, 0.6339], ["In", "2a", 0, 0, 0], ["Br", "4i", 0.1796, 0, 0.2726], ["Br", "4i", 0.3603, 0, 0.7541], ["Br", "8j", 0.0959, 0.1869, 0.7732]]}}, "notes_on_the_results": {"notes": ["The crystal's relaxation began in space group C2/m with 11 atoms in the primitive cell, and didn't keep that symmetry.", "Through its 4 Br, each Fe shares an edge with 1 In, and a corner with 1 In. Through its 6 Br, In shares edges with 2 Fe, and corners with 2 Fe.", "The strongest bonds, judged by their lengths, form chains, and the shortest contact between those is Br–Br at 3.77 Å.", "Occupations of the d shells' natural orbitals, out of 1 for each spin, with U = 2.5 eV on Fe: Fe1, majority 1.00 × 3, 0.99 × 2 and minority 0.96, 0.12, 0.11, 0.08, 0.04; Fe2, majority 1.00 × 5 and minority 0.29, 0.28, 0.24, 0.15, 0.09.", "The electrons with a U may settle in several states, and this is the lowest that a search found in this cell. The orbitals with a U have less symmetry than the starting structure, and the atoms were free to follow."]}, "run_times": {"relaxation_and_ground_state": ["The learned potential PET-OMat, first guess at the structure, which DFT may not use (11 atoms): 8 s on 4 vCPUs (Intel Xeon).", "r²SCAN+U+rVV10 single point, 12 runs: from 8 s (11 atoms, 30 k-points, light settings) to 32 s (11 atoms, 30 k-points, spin-polarised) on 4 vCPUs, summing to 4.2 min.", "r²SCAN+U+rVV10 single point, 16 runs (spin-polarised, light settings): from 5 s (11 atoms, 48 k-points) to 28 s (22 atoms, 32 k-points) on 16 vCPUs, summing to 3.0 min.", "r²SCAN+U+rVV10 search for the lowest filling of the orbitals, 3 runs (spin-polarised, light settings): from 57 s (22 atoms, 4 k-points) to 4.1 min (11 atoms, 9 k-points) on 4 vCPUs (Intel Xeon), summing to 6.3 min.", "r²SCAN+U+rVV10 relaxation, 6 runs (spin-polarised): from 12 s (11 atoms, 30 k-points, 2 steps) to 59 s (22 atoms, 64 k-points, 6 steps) on 16 vCPUs, summing to 3.4 min.", "r²SCAN+U+rVV10 single point with band energies, 3 runs (22 atoms, 64 k-points, spin-polarised): from 41 s (bands at 10 k-points) to 63 s (bands at 25 k-points) on 16 vCPUs (Intel Xeon), summing to 2.7 min.", "Together these used 3.1 vCPU-hours."]}}